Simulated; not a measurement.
{"formula": "Sc2Mg2Fe", "space_group": "I4/mmm", "property": "optical response and colour of a metal", "method": {"name": "r²SCAN", "program": "dft", "known_error": "In our tests on 21 metals, its reflectance near 633 nm missed the measured one by 4 percentage points in the median, but by 19 to 28 in copper, TiN and AuAl₂, and in an earlier test by 38 in VN."}, "notes": ["The spectrum is that of independent particles, without local fields or spin–orbit coupling. The free electrons' damping isn't calculated, but taken as 0.1 eV. The transitions between bands are smeared by 0.1 eV, and their lifetimes, which would smooth peaks and dips, are left out.", "A reflectance is a flat surface's at normal incidence, and the colour is that of its mirror reflection in daylight. They and ε are means over polarisations. The film is free-standing and has that mean ε, and the sunlight is AM1.5G. The sphere is far smaller than the wavelength, and a value for a range is a mean over photon energy. The dip is the lowest clear local minimum from 390 to 750 nm, and its place is only rough.", "These are the figures of the magnetic order that is given, and can change much with that order. The plasma energy and colour can be far off if the moments are false.", "The lowest plasmon is taken as the first energy at which ε₁ rises through zero with an ε₂ under 2, or under 5 if that zero is sharp. The strongest peak of energy loss can lie far higher. Over 8 eV ε₁ often grazes zero, so the plasmon can be many eV wide, and another zero could have counted. Its energy hasn't been tested against measurement.", "The remaining notes are on the crystal's structure and ground state.", "r²SCAN puts the magnetic metals Cr, Fe and Co too low in energy beside many of their compounds, so one that has been made can seem unstable, most of all where that element is among its competing phases.", "r²SCAN can give a metal moments that are too large, or that the real one lacks, and can choose the wrong order."], "values": {"unscreened_plasma_energy_of_free_electrons_eV": 3.94, "least_unscreened_plasma_energy_over_polarisations_eV": 1.21, "polarisation_of_plasmon_and_onset": "across c", "lowest_plasmon_eV": 12.39, "interband_onset_eV": null, "reflectance_percent": {"450 nm": 57, "550 nm": 59, "633 nm": 63, "650 nm": 63}, "permittivity_at_633_nm": {"ε1": -8.1, "ε2": 20}, "dip_in_reflectance": {"wavelength_nm": 400, "reflectance_percent": 52}, "interband_ε2": {"0.5 eV": 58, "0.75 eV": 36, "1 eV": 31, "1.25 eV": 31, "1.5 eV": 33, "2 eV": 19, "3 eV": 11, "5 eV": 4.4}, "plasmonic_quality_−ε1/ε2_at_633_nm": 0.41, "colour_CIELAB": {"L*": 82, "a*": 1, "b*": 3, "C*": 3}, "sunlight_absorbed_by_an_opaque_piece_percent": 37, "daylight_through_a_10_nm_film_percent": 25, "width_of_hyperbolic_range_eV": 0.0, "absorption_of_a_small_sphere_in_water_um2_per_um3": {"400 to 700 nm": 19, "700 to 1350 nm": 4.8}, "mean_interband_ε2_from_800_to_2500_nm": 36}, "structure": {"cell": {"a": 3.238, "c": 19.681}, "sites": [["Sc", "4e", 0, 0, 0.4215], ["Mg", "4e", 0, 0, 0.1963], ["Fe", "2a", 0, 0, 0]], "relaxed_in": "r²SCAN", "starting_structure": "a calculated one from the Alexandria database"}, "ground_state": {"method": "r²SCAN", "program": "dft", "energy_above_hull_meV_per_atom": 31, "magnetic_order": "antiferromagnetic"}, "notes_on_the_results": {"notes": ["The free electrons' plasma energy is 3.94 eV (4.7 across c and 1.2 along c). The plasmon is given for light polarised across c, where the crystal conducts best. That polarisation's ε₁ first rises through zero at 1.34 eV, but with an ε₂ of 25 that is too damped to count as a plasmon. The lowest zero that is sharp, or has little loss, is the plasmon at 12.39 eV.", "For light polarised across c, the ε₂ of the transitions between bands is already over 1 at 0.3 eV, the lowest energy that is looked at, so no onset is given. A clear window, in which it stays under 1 just above the plasmon, is looked for only where the plasmon lies under 5 eV.", "The absorption of a small sphere of it in water has no strong, clear peak between 0.5 and 5 eV, but rises to 117 μm² per μm³ by 5 eV. The sphere's plasmon needs ε₁ near −3.5 and a small ε₂.", "From 0.3 eV, the lowest energy that is looked at, to 1.23 eV, ε₁ is negative for one polarisation and positive for another, and that is the widest of several such stretches. But to count as hyperbolic it has to be larger in size than ε₂ in both, and no such range is 0.05 eV wide. Within that stretch it comes nearest at 0.36 eV, where ε is −142 + 113i across c and 45 + 84i along c."]}, "run_times": {"this_property": ["r²SCAN single point with independent-particle optics (10 atoms, 512 k-points, 128-point k-mesh for the optics, 150 bands, k·p interpolation between the k-points, spin-polarised): 63 s on 16 vCPUs (AMD EPYC)."]}}